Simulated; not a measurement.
{"formula": "ScRh2In", "space_group": "Fm-3m", "property": "optical response and colour of a metal", "method": {"name": "r²SCAN", "program": "dft", "known_error": "In our tests on 21 metals, its reflectance near 633 nm missed the measured one by 4 percentage points in the median, but by 19 to 28 in copper, TiN and AuAl₂, and in an earlier test by 38 in VN."}, "notes": ["The spectrum is that of independent particles, without local fields or spin–orbit coupling. The free electrons' damping isn't calculated, but taken as 0.1 eV. The transitions between bands are smeared by 0.1 eV, and their lifetimes, which would smooth peaks and dips, are left out.", "A reflectance is a flat surface's at normal incidence, and the colour is that of its mirror reflection in daylight. They and ε are means over polarisations. The film is free-standing and has that mean ε, and the sunlight is AM1.5G. The sphere is far smaller than the wavelength, and a value for a range is a mean over photon energy. The dip is the lowest clear local minimum from 390 to 750 nm, and its place is only rough.", "The lowest plasmon is taken as the first energy at which ε₁ rises through zero with an ε₂ under 2, or under 5 if that zero is sharp. The strongest peak of energy loss can lie far higher. Over 8 eV ε₁ often grazes zero, so the plasmon can be many eV wide, and another zero could have counted. Its energy hasn't been tested against measurement."], "values": {"unscreened_plasma_energy_of_free_electrons_eV": 3.16, "lowest_plasmon_eV": 13.3, "interband_onset_eV": null, "reflectance_percent": {"450 nm": 45, "550 nm": 39, "633 nm": 54, "650 nm": 56}, "permittivity_at_633_nm": {"ε1": -3.9, "ε2": 14}, "dip_in_reflectance": {"wavelength_nm": 560, "reflectance_percent": 37}, "interband_ε2": {"0.5 eV": 43, "0.75 eV": 44, "1 eV": 40, "1.25 eV": 33, "1.5 eV": 30, "2 eV": 12, "3 eV": 11, "5 eV": 11}, "plasmonic_quality_−ε1/ε2_at_633_nm": 0.29, "colour_CIELAB": {"L*": 71, "a*": 6, "b*": -2, "C*": 7}, "sunlight_absorbed_by_an_opaque_piece_percent": 45, "daylight_through_a_10_nm_film_percent": 35, "absorption_of_a_small_sphere_in_water_um2_per_um3": {"400 to 700 nm": 17, "700 to 1350 nm": 4.8}, "mean_interband_ε2_from_800_to_2500_nm": 38}, "structure": {"cell": {"a": 6.392}, "sites": [["Sc", "4a", 0, 0, 0], ["Rh", "8c", 0.25, 0.25, 0.25], ["In", "4b", 0.5, 0.5, 0.5]], "relaxed_in": "r²SCAN", "starting_structure": "a calculated one from the Open Quantum Materials Database"}, "ground_state": {"method": "r²SCAN", "program": "dft", "energy_above_hull_meV_per_atom": 0, "magnetic_order": "none"}, "notes_on_the_results": {"notes": ["The mean ε₁ first rises through zero at 0.48 eV, but with an ε₂ of 52 that is too damped to count as a plasmon. The lowest zero that is sharp, or has little loss, is the plasmon at 13.30 eV.", "Up to 8 eV, the mean ε₂ of the transitions between bands has local peaks of 15 at 2.5 eV, 16 at 3.7 eV and 17 at 4.6 eV. It is already over 1 at 0.3 eV, the lowest energy that is looked at, so no onset is given. A clear window, in which it stays under 1 just above the plasmon, is looked for only where the plasmon lies under 5 eV.", "Between 0.5 and 5 eV, a small sphere of it in water absorbs with its most prominent peak at 2.08 eV, where its cross-section for each volume is 20 μm² per μm³ and ε is −0.54 + 11i. By 5 eV that cross-section has risen further, to 48. The sphere's plasmon needs ε₁ near −3.5 and a small ε₂."]}, "run_times": {"this_property": ["r²SCAN single point with independent-particle optics (4 atoms, 1,024 k-points, 36 empty bands): 77 s on 4 vCPUs (AMD EPYC)."]}}